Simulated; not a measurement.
{"material": "amorphous La₈₃Zr₁₇ oxide", "family": "amorphous high-κ oxides", "design": {"base": "La", "second": "Zr", "second_percent": 17, "third": null, "third_percent": 0, "fourth": null, "fourth_percent": 0, "nitrogen": 0}, "nominal_atomic_percent": {"La": 32.11, "O": 61.32, "Zr": 6.58}, "method": "One cell of this glass, which learned potentials quenched from the melt and DFT then relaxed. One cell's values scatter about the glass's. Springs kept the hot anions from pairing. So fast a quench leaves more disorder than a real glass has, and the composition may really crystallise or unmix. VASP then calculated the cells in r²SCAN+rVV10 at one k-point, without spin. A learned potential proposes how the ions follow a strain or a field, and directions in which it slides are pinned. That can leave one cell's modulus a fifth too high. The moduli are Voigt's averages, an upper bound. Neighbours are counted within 1.32 times the cation's usual distance to its three nearest anions, and their means are over the cations. The mean bond length averages each kind of bond's median. The formation energy is from the elements' crystals and molecules, with no correction. The electrons' responses are plain r²SCAN's. The spectrum is of independent electrons on a finer mesh, with the empty bands raised by HSE06's shift. Tauc's line is fitted where α is 30,000 to 200,000 per cm, and no gap is given where it ends well below the cells' lowest transitions. The index is at 633 nm, from ε∞ in a finite field, with that spectrum's dispersion.", "check_against_measurements": {"summary": "Against measurements on dense films and bulk glasses of oxides and oxynitrides, this method's mean error, and its root-mean-square error in a change, were: density 1% low and 5% (45 cases); Young's modulus 18% low and 21% (29 cases); index 1% high and 3% (34 cases); dielectric constant κ 3% low and 37% (76 cases); Tauc gap 13% low and 23% (31 cases, and 1 with no value). Over amorphous materials of all sorts, they were 1% high and 2% for 50 bond lengths, and 1% high and 13% for 53 coordination numbers. No formation energy or thermal conductivity was compared.", "properties": {"density": {"bar": "met", "least_change_taken_as_resolved": "12%"}, "Young's modulus": {"bar": "missed, with an error in a change of 21% (23% among films), against a bar of 11% and 64% for predicting no change", "least_change_taken_as_resolved": "26%"}, "refractive index": {"bar": "missed, with an error in a change of 4.1% among films, against a bar of 3.5% and 19% for predicting no change", "least_change_taken_as_resolved": "7%"}, "dielectric constant κ": {"bar": "missed, with an error in a change of 37% (45% among films), against a bar of 15% and 90% for predicting no change", "least_change_taken_as_resolved": "57%"}, "Tauc gap": {"bar": "missed, with an error in a change of 23%, against a bar of 9% and 39% for predicting no change", "least_change_taken_as_resolved": "26%"}, "mean bond length": {"bar": "missed, with an error in a change of 2.7% among films, against a bar of 2% and 22% for predicting no change", "least_change_taken_as_resolved": "4%"}, "mean coordination number": {"bar": "missed, with an error in a change of 13% (15% among films), against a bar of 10% and 69% for predicting no change", "least_change_taken_as_resolved": "17%"}}}, "known_limit": "In the comparison with measurements, five of nine films with much La or Zr had a calculated κ of 1.6 to 1.8 times the measured one, though two of LaLuO₃ had a third too little. So a rise in κ that comes from adding either may not be real.", "atoms_in_the_cell": {"La": 32, "O": 62, "Zr": 7}, "density_g_per_cm3": 6.188, "youngs_modulus_gpa": 91.819, "mean_coordination": 6.641, "mean_bond_length_angstrom": 2.41, "formation_energy_ev_per_atom": -3.692, "static_dielectric_constant": 27.267, "refractive_index": 2.107, "tauc_gap_ev": 4.979, "bulk_modulus_gpa": 96.655, "shear_modulus_gpa": 34.218, "electronic_dielectric_constant": 4.294, "hse06_gap_between_levels_at_gamma_ev": 4.736, "failures": [], "structure_from_the_learned_potential": {"cubic_cell_side_angstrom": 11.759, "positions_angstrom": {"La": [[5.081, 6.014, 9.21], [2.034, 2.862, 2.43], [4.558, 7.155, 5.65], [3.958, 9.537, 8.184], [6.7, 9.061, 3.333], [9.271, 4.983, 7.785], [0.229, 6.165, 3.016], [10.789, 7.056, 10.243], [10.414, 9.293, 1.388], [4.101, 0.096, 1.718], [3.996, 0.271, 5.428], [9.165, 10.257, 9.919], [7.652, 0.775, 1.038], [10.914, 3.161, 11.526], [3.008, 4.37, 5.705], [0.184, 2.449, 6.298], [10.089, 2.944, 3.101], [0.315, 11.405, 3.759], [2.176, 8.947, 11.122], [2.538, 8.789, 2.979], [5.898, 9.42, 11.577], [0.7, 7.586, 6.409], [0.642, 0.201, 11.523], [2.802, 1.596, 8.517], [6.111, 3.094, 7.177], [8.509, 6.155, 1.31], [8.502, 0.549, 5.44], [4.939, 6.041, 1.993], [6.01, 2.966, 3.611], [0.362, 10.888, 7.819], [4.628, 2.913, 11.463], [7.58, 8.662, 7.246]], "O": [[6.332, 1.405, 5.388], [9.741, 11.396, 7.866], [5.571, 7.754, 7.793], [10.702, 1.295, 4.712], [10.077, 0.797, 10.711], [9.149, 8.113, 8.853], [6.865, 7.427, 5.241], [7.062, 5.299, 3.039], [8.184, 9.965, 5.35], [3.731, 9.63, 0.984], [11.421, 9.845, 5.753], [8.937, 3.565, 0.824], [1.672, 9.005, 7.851], [0.575, 4.475, 1.353], [8.187, 1.75, 3.271], [3.824, 1.831, 3.567], [6.784, 10.288, 9.244], [8.35, 10.211, 0.297], [2.016, 11.152, 9.779], [2.052, 6.927, 4.632], [9.839, 5.279, 3.404], [9.781, 2.772, 7.023], [4.913, 2.35, 9.212], [8.948, 5.736, 10.788], [1.68, 0.514, 6.409], [6.598, 7.686, 1.274], [9.653, 7.23, 5.788], [4.653, 7.886, 3.373], [8.798, 7.911, 3.169], [0.029, 1.452, 8.588], [0.8, 10.397, 1.416], [11.256, 9.462, 10.775], [2.154, 7.035, 1.295], [11.509, 5.988, 8.034], [2.682, 11.022, 3.597], [7.61, 1.294, 8.186], [1.489, 6.921, 10.322], [2.569, 6.348, 7.393], [2.583, 1.57, 0.378], [3.146, 4.788, 10.152], [10.703, 7.04, 0.935], [4.582, 0.024, 8.031], [3.334, 4.397, 1.121], [9.917, 10.622, 3.313], [7.106, 2.047, 10.796], [0.868, 3.811, 4.36], [6.102, 4.874, 11.557], [11.679, 1.648, 1.806], [4.367, 9.56, 5.903], [7.134, 4.65, 8.839], [9.505, 3.396, 9.63], [4.28, 8.233, 10.247], [7.919, 4.603, 5.884], [4.896, 5.058, 7.044], [4.44, 4.853, 3.976], [11.646, 8.451, 3.457], [5.396, 0.023, 11.23], [0.416, 4.661, 10.459], [3.88, 2.402, 6.519], [5.731, 2.04, 1.56], [6.212, 10.95, 2.137], [1.713, 3.621, 7.706]], "Zr": [[9.693, 1.541, 8.718], [7.749, 3.989, 10.698], [8.239, 6.063, 4.577], [6.099, 0.526, 9.374], [1.899, 5.431, 0.05], [1.578, 5.295, 8.779], [9.917, 8.992, 4.625]]}}, "structure_relaxed_by_dft": {"cubic_cell_side_angstrom": 11.77, "positions_angstrom": {"La": [[5.036, 5.981, 9.219], [2.204, 2.988, 2.499], [4.539, 7.336, 5.796], [4.067, 9.635, 8.328], [6.639, 9.061, 3.431], [9.277, 4.995, 7.782], [0.123, 6.138, 3.008], [10.703, 7.076, 10.25], [10.392, 9.31, 1.364], [4.072, 0.029, 1.737], [4.061, 0.217, 5.485], [9.161, 10.314, 9.883], [7.641, 0.776, 1.076], [10.882, 3.182, 11.555], [2.99, 4.503, 5.707], [0.211, 2.44, 6.266], [10.145, 2.896, 3.095], [0.351, 11.444, 3.671], [2.166, 8.914, 11.223], [2.487, 8.711, 2.99], [5.924, 9.416, 11.637], [0.691, 7.628, 6.356], [0.692, 0.254, 11.513], [2.829, 1.743, 8.464], [6.133, 3.128, 7.159], [8.438, 6.138, 1.336], [8.539, 0.554, 5.454], [4.89, 6.023, 2.003], [5.983, 2.906, 3.631], [0.47, 10.894, 7.797], [4.619, 2.898, 11.48], [7.478, 8.791, 7.256]], "O": [[6.361, 1.389, 5.43], [9.852, 11.454, 7.853], [5.572, 7.751, 7.926], [10.729, 1.272, 4.716], [10.138, 0.839, 10.733], [9.108, 8.196, 8.841], [6.874, 7.392, 5.336], [6.94, 5.301, 3.121], [8.216, 9.983, 5.322], [3.758, 9.553, 1.065], [11.385, 9.822, 5.786], [8.892, 3.542, 0.805], [2.003, 9.176, 7.368], [0.567, 4.471, 1.353], [8.203, 1.728, 3.274], [3.817, 1.617, 3.56], [6.742, 10.326, 9.25], [8.37, 10.241, 0.274], [2.031, 10.983, 9.815], [2.014, 6.821, 4.656], [9.765, 5.227, 3.355], [9.854, 2.78, 7.049], [4.958, 2.434, 9.207], [8.893, 5.745, 10.823], [1.742, 0.569, 6.447], [6.559, 7.692, 1.315], [9.75, 7.16, 5.701], [4.607, 7.823, 3.485], [8.761, 7.911, 3.19], [0.125, 1.459, 8.659], [0.844, 10.422, 1.38], [11.188, 9.442, 10.762], [2.073, 7.019, 1.273], [11.482, 6.074, 8.025], [2.699, 10.851, 3.737], [7.674, 1.276, 8.241], [1.428, 6.948, 10.298], [2.596, 6.38, 7.449], [2.621, 1.583, 0.416], [3.072, 4.761, 10.094], [10.631, 7.049, 0.937], [4.574, 0.111, 8.084], [3.326, 4.453, 1.002], [9.979, 10.618, 3.289], [7.089, 2.037, 10.83], [0.825, 3.804, 4.333], [6.083, 4.882, 11.555], [11.74, 1.606, 1.842], [4.967, 9.674, 6.016], [7.122, 4.667, 8.841], [9.499, 3.417, 9.639], [4.271, 8.228, 10.319], [7.967, 4.563, 5.889], [4.953, 5.126, 6.901], [4.124, 4.504, 3.681], [11.681, 8.441, 3.462], [5.378, 0.018, 11.243], [0.354, 4.672, 10.444], [3.908, 2.474, 6.494], [5.702, 2.032, 1.577], [6.208, 10.933, 2.166], [1.673, 3.701, 7.625]], "Zr": [[9.785, 1.563, 8.731], [7.728, 3.992, 10.698], [8.228, 6.052, 4.604], [6.116, 0.582, 9.41], [1.835, 5.427, 0.01], [1.512, 5.345, 8.765], [9.923, 8.996, 4.62]]}}, "run_times": ["melt and quench on the learned potential PET-MAD-S 1.6, 6 runs (98 to 101 atoms): 3,706 to 4,490 s each on 4 vCPUs (AMD EPYC, Intel Xeon).", "r²SCAN+rVV10 relaxation in VASP, 6 runs (98 to 101 atoms): 582 to 2,821 s each on 16 vCPUs (AMD EPYC, Intel Xeon).", "r²SCAN response to a field in VASP, 4 runs (98 to 101 atoms): 2,038 to 3,662 s each on 16 vCPUs (AMD EPYC, Intel Xeon).", "r²SCAN+rVV10 force constants in VASP, 4 runs (98 to 101 atoms): 1,342 to 2,448 s each on 16 vCPUs (AMD EPYC, Intel Xeon).", "r²SCAN+rVV10 elastic constants in VASP, 6 runs (98 to 101 atoms): 2,198 to 3,531 s each on 16 vCPUs (AMD EPYC, Intel Xeon).", "HSE06 levels in VASP, 4 runs (98 to 101 atoms): 422 to 554 s each on 16 vCPUs (AMD EPYC, Intel Xeon).", "r²SCAN optical spectrum in VASP, 4 runs (98 to 101 atoms): 998 to 2,032 s each on 16 vCPUs (AMD EPYC, Intel Xeon)."]}